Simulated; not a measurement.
{"defect": "interstitial O", "place": "1.1 Å into the amorphous InGa₃Zn₂O₈ from interface 1, amorphous InGa₃Zn₂O₈ under amorphous HfO₂", "stack": "amorphous HfO₂ on amorphous InGa₃Zn₂O₈", "series": ["interstitial O in a stack of amorphous HfO₂ on amorphous InGa₃Zn₂O₈, by its depth at interface 1, amorphous InGa₃Zn₂O₈ under amorphous HfO₂"], "model": "The clean cell has 260 atoms and is 11.0 × 11.0 Å in the plane. It repeats 14 Å of amorphous InGa₃Zn₂O₈ and 12 Å of amorphous HfO₂, with no vacuum. The periodic stack has 14 Å of amorphous InGa₃Zn₂O₈ and 12 Å of amorphous HfO₂, with two abrupt interfaces and no hydrogen. Both glasses were melted and quenched together, with walls to keep their cations from mixing, on the learned potential NEP89, and then annealed on the learned potential PET-MAD, while a restraint kept the layers from polarising along the normal. This one was chosen from 8 that r²SCAN relaxed, by their energies, gaps, built-in fields and odd coordinations. It was quenched as InGaZnO₄, and Ga then replaced half of the In, evenly in depth and on the sites with fewer neighbours. r²SCAN aged it by keeping whichever of 601 local disturbances lowered it, and relaxed its atoms and its period at a fixed area. The glass rearranged on that replacement, with atoms moving by up to 2.3 Å, so a site may have other neighbours than in the InGaZnO₄ stack. It is one model of many possible local structures.", "method": "Plane-wave PAW DFT in our DFT code, with waves that fade out about a cutoff of 510 eV and end at 561, the one k-point (¼, ¼, ¼) and 0.01 eV of Gaussian smearing. The meta-GGA r²SCAN and the screened hybrid HSE06 each relaxed all the atoms, at a fixed lattice. The learned potential PET-MAD, which knows no charge, relaxed 122 starts near this site and proposed 32 forms. Rough neutral single points, and then the relaxed states' orbitals, suggested which charges could be stable with the Fermi level between about 0.0 and 4.5 eV on HSE06's scale below. No charge past ±4 was tried, nor past ±2 in a cell that differs from the clean one only by an O atom or an added H. r²SCAN relaxed the likeliest forms, and some that were built by rule, with the charge +2, +1, 0, −1 or −2. In each charge that it held, it also relaxed any new form among the lowest two that another learned potential found from those forms and 32 or more distortions. That search had two rounds, whose starts and forms are counted together, repeats included. The second had more and other distortions, and handed up to twice as many forms to r²SCAN. HSE06 relaxed the lowest of them and further starts, with the charge +2, +1, 0, −1 or −2. Each charge's lowest state was then solved again, in every functional, with a free spin and a search for lower electronic states. A charge counts only if it stays at the defect. Its periodic images are removed by this study's own solution of Komsa and Pasquarello's model, with a Gaussian charge and a fitted dipole between layers of calculated permittivity, lined up at the far atoms. As a check, HSE06 relaxed each state again in a cell of twice the area, without that search. A layer's band edges are calculated apart, in the same functional on a k-mesh, and lined up by the potential at its inner atoms. They are the bulk material's, and lack a thin layer's confinement, though a monolayer's are those of the lone sheet. A crystal's have r²SCAN's shift from spin–orbit coupling, which nothing else has, and a glass's lie in the tails of its bands. No energy has vibrations or temperature.", "known_errors": "Against 10 measured levels of dangling bonds at Si and SiC under SiO₂, HSE06 was 0.58 eV off on average (28% of the gap). That failed our check, as it did no better between like cases than predicting no change. On Si its +1/0 levels were on average 0.31 eV too low (28%), and its 0/−1 levels 0.13 eV too high (12%). On SiC those of a C adatom over a second-layer C, which may not be the measured centre, were 2.01 eV too high (62%). Against 46 measured levels of main-group defects in bulk crystals, placed in the middle of such stacks' channels, HSE06 gave a value for 43, and was 0.13 eV off on average (7% of the gap). That missed our marks, but beat predicting no change between like cases. Against 24 measured levels of transition metals placed likewise, HSE06 was 0.18 eV off on average (13% of the gap). That passed our check. Against 9 measured levels in insulators, which are less surely assigned, HSE06 gave a value for 7, and was 0.54 eV off on average (8% of the insulator's calculated gap), mostly too low. That missed our marks, but beat predicting no change between like cases. Against 36 measured valence offsets at insulators, HSE06 was 0.73 eV off on average (36% of their size), mostly too low. That missed our marks, but beat predicting no change between like cases. HSE06's isotropic hyperfine couplings were a median of 22% from 9 measured ones. That missed our marks, but beat predicting no change between like cases. A 4×4 k-mesh moved r²SCAN's formation energies of seven defects by up to 0.03 eV (about 1%) in a stack on Si that is 12 Å wide, and a Si vacancy's by 0.18 eV (about 5%) in one of 11 Å. The search for forms had one round unless the method says two, and it can miss a lower one, above all in a glass. After one round, a harder search put some charge over 0.1 eV lower in r²SCAN in 18 of 70 random defects, by 0.55 eV on average (19% of those formation energies) and up to 1.3. After two, a third round did so in 8 of 50 others, by 0.47 eV on average (23% of those formation energies) and up to 1.0. A state with fewer than two unpaired electrons had our DFT code's light search for lower electronic states, and its standard one lowered none of 180 such states. In 139 defects, VASP's r²SCAN levels on the same structures differed by 0.02 eV on average (0.8% of the first layer's HSE06 gap).", "notes": ["In HSE06's charge −1 and −2 the stack has rebonded well beyond the defect, and an atom over 5 Å away has moved by over 1 Å. Its energy and levels include that rearrangement.", "In HSE06's charge −1 and −2 the atoms that have moved or rebonded reach nearly or right across the cell, so that form may need its own periodic images. ", "A level within about 1 eV of an edge of amorphous InGa₃Zn₂O₈ may be that of a carrier which the glass traps by itself, beside the defect.", "In HSE06 the valence band of amorphous HfO₂ reaches into the gap of amorphous InGa₃Zn₂O₈, to 0.53 eV, so a level or a Fermi level under that lies in that band.", "In the cell of twice the area, the stack rearranged far from the defect in charge 0, so that gives no check."], "conventions": "Edges, levels and orbitals count from each functional's own valence edge of amorphous InGa₃Zn₂O₈, where that layer comes nearest to the defect. A formation energy has the Fermi level there, and exchanges atoms with O₂ molecules. Atoms keep their numbers in the clean stack. The near atoms' places count from the defect's centre, with z across the layers. Each is at its periodic image nearest that, so a bond may cross the cell's edge. An IAO charge is an atom's charge in our DFT code's intrinsic atomic orbitals. A distortion includes any shift of whole layers against each other, which so small a cell can exaggerate.", "band_edges_eV": {"HSE06": {"amorphous InGa₃Zn₂O₈": {"valence": 0.0, "conduction": 2.86}, "amorphous HfO₂": {"valence": 0.53, "conduction": 6.08}}, "HISS": {"amorphous InGa₃Zn₂O₈": {"valence": 0.0, "conduction": 3.81}, "amorphous HfO₂": {"valence": 0.56, "conduction": 6.92}}, "TASK": {"amorphous InGa₃Zn₂O₈": {"valence": 0.0, "conduction": 2.71}, "amorphous HfO₂": {"valence": 0.39, "conduction": 5.71}}, "r²SCAN": {"amorphous InGa₃Zn₂O₈": {"valence": 0.0, "conduction": 1.71}, "amorphous HfO₂": {"conduction": 4.86}}}, "lowest held charges as the Fermi level rises through the gap of amorphous InGa₃Zn₂O₈": {"HSE06": ["+2", "+1", "0", "−2"], "HISS": ["+2", "0", "−2"], "TASK": ["+2", "+1", "−2"]}, "charge_transition_levels": [{"charges": "+2/+1", "eV": {"HSE06": 1.35, "HISS": 1.95, "TASK": 0.54}, "against amorphous InGa₃Zn₂O₈": {"in the gap": ["HSE06", "HISS", "TASK"]}, "in_HSE06": {"both_charges_can_be_the_lowest": true, "mass_weighted_distortion_angstrom_root_u": 19.7, "note": "The two charges differ in their bonds, so the distortion and any relaxation energy include that rebonding, which may have a barrier.", "from the edges of amorphous InGa₃Zn₂O₈, eV": {"over_valence": 1.35, "under_conduction": 1.51}, "from the edges of amorphous HfO₂, eV": {"over_valence": 0.82, "under_conduction": 4.73}, "at the fixed atoms of charge +2": {"vertical_level_eV": 3.66, "relaxation_energy_eV": 2.31}, "eV in a cell of twice the area": 1.35}}, {"charges": "+1/0", "eV": {"HSE06": 1.41, "HISS": 1.74, "TASK": 0.82, "r²SCAN": 0.63}, "against amorphous InGa₃Zn₂O₈": {"in the gap": ["HSE06", "HISS", "TASK", "r²SCAN"]}, "in_HSE06": {"both_charges_can_be_the_lowest": true, "note": "The two charges differ in their bonds, so the distortion and any relaxation energy include that rebonding, which may have a barrier.", "from the edges of amorphous InGa₃Zn₂O₈, eV": {"over_valence": 1.41, "under_conduction": 1.45}, "from the edges of amorphous HfO₂, eV": {"over_valence": 0.88, "under_conduction": 4.68}, "at the fixed atoms of charge +1": {"vertical_level_eV": 3.59, "relaxation_energy_eV": 2.18}}}, {"charges": "0/−1", "eV": {"HSE06": 2.3, "HISS": 2.85, "TASK": 0.78, "r²SCAN": 1.17}, "against amorphous InGa₃Zn₂O₈": {"in the gap": ["HSE06", "HISS", "TASK", "r²SCAN"]}, "in_HSE06": {"both_charges_can_be_the_lowest": false, "note": "The two charges differ in their bonds, so the distortion and any relaxation energy include that rebonding, which may have a barrier.", "from the edges of amorphous InGa₃Zn₂O₈, eV": {"over_valence": 2.3, "under_conduction": 0.56}, "from the edges of amorphous HfO₂, eV": {"over_valence": 1.77, "under_conduction": 3.78}}}, {"charges": "0/−2", "eV": {"HSE06": 1.73, "HISS": 2.25, "TASK": 0.65, "r²SCAN": 0.79}, "against amorphous InGa₃Zn₂O₈": {"in the gap": ["HSE06", "HISS", "TASK", "r²SCAN"]}, "in_HSE06": {"both_charges_can_be_the_lowest": true, "note": "The two charges differ in their bonds, so the distortion and any relaxation energy include that rebonding, which may have a barrier.", "from the edges of amorphous InGa₃Zn₂O₈, eV": {"over_valence": 1.73, "under_conduction": 1.13}, "from the edges of amorphous HfO₂, eV": {"under_conduction": 4.35}}}, {"charges": "−1/−2", "against amorphous InGa₃Zn₂O₈": {"in the gap": ["HSE06", "HISS", "TASK", "r²SCAN"]}, "in_HSE06": {"both_charges_can_be_the_lowest": false, "note": "The two charges differ in their bonds, so the distortion and any relaxation energy include that rebonding, which may have a barrier.", "from the edges of amorphous InGa₃Zn₂O₈, eV": {"under_conduction": 1.71}, "from the edges of amorphous HfO₂, eV": {"over_valence": 0.63, "under_conduction": 4.93}, "at the fixed atoms of charge −1": {"vertical_level_eV": 3.78, "relaxation_energy_eV": 2.62}}}], "U = E(q+1) + E(q−1) − 2E(q), in eV, by q": {"+1": {"HSE06": 0.06, "HISS": -0.22, "TASK": 0.28}, "0": {"HSE06": 0.9, "HISS": 1.11, "TASK": -0.03, "r²SCAN": 0.54}}, "charge_states": [{"charge": "+2", "formation_energy_eV": {"HSE06": -1.84, "HISS": -3.01}, "in_HSE06": {"atoms": [{"atom": "O261", "bonds_angstrom": {"O76": 1.19, "Hf161": 2.621}, "bond_angles_degrees": [129.9], "iao_charge": 0.08}, {"atom": "O76", "bonds_angstrom": {"O261": 1.19}, "iao_charge": 0.02}, {"atom": "Ga19", "bonds_angstrom": {"O104": 1.791, "O251": 1.816, "O250": 1.837, "O121": 1.868}, "bond_angles_degrees": [89.4, 100.2, 102.0, 108.9, 120.3, 126.6], "iao_charge": 1.1, "iao_charge_in_the_clean_stack": 1.09}, {"atom": "Ga29", "bonds_angstrom": {"O211": 1.838, "O185": 1.878, "O197": 1.9, "O121": 1.937}, "bond_angles_degrees": [90.0, 95.9, 103.1, 104.4, 129.7, 138.3], "iao_charge": 1.11, "iao_charge_in_the_clean_stack": 1.09}, {"atom": "O251", "bonds_angstrom": {"Ga19": 1.816, "Ga21": 1.931, "In26": 2.214}, "bond_angles_degrees": [97.2, 121.6, 140.9], "iao_charge": -0.79, "iao_charge_in_the_clean_stack": -0.78}, {"atom": "Zn41", "bonds_angstrom": {"O85": 1.857, "O84": 1.899, "O191": 1.919}, "bond_angles_degrees": [112.9, 116.4, 127.0], "iao_charge": 1.51, "iao_charge_in_the_clean_stack": 1.52}, {"atom": "Zn55", "bonds_angstrom": {"O182": 1.864, "O136": 1.892, "O63": 1.929, "O109": 2.199}, "bond_angles_degrees": [80.0, 94.7, 107.4, 112.9, 112.9, 134.4], "iao_charge": 1.5, "iao_charge_in_the_clean_stack": 1.51}, {"atom": "Zn59", "bonds_angstrom": {"O104": 1.917, "O188": 1.929, "O209": 1.991, "O80": 2.031}, "bond_angles_degrees": [87.4, 92.1, 93.4, 103.6, 129.9, 158.3], "iao_charge": 1.54, "iao_charge_in_the_clean_stack": 1.54}], "new_bonds_angstrom": {"Ga19–O121": 1.87, "Zn55–O109": 2.2, "O64–Hf173": 2.16, "O76–O261": 1.19, "O89–Hf174": 2.3, "Hf161–O261": 2.62, "Hf171–O255": 2.29}, "broken_bonds_angstrom": {"Ga19–O76": 2.71, "Ga29–O251": 2.34, "Zn41–O76": 2.88, "Zn55–O76": 2.69, "Zn59–O121": 2.81, "O89–Hf173": 3.03, "O109–Hf147": 3.17, "O129–Hf179": 2.88, "Hf171–O182": 3.35}, "largest_move_of_a_host_atom_angstrom": {"within 5 Å": 1.03, "beyond": 0.46}, "hirshfeld_spins": {"O261": 0.95, "O76": 0.9}, "hyperfine_couplings_MHz": [{"atom": "O261", "isotope": "O-17", "isotropic": -45.3, "principal_values": [-97.1, -89.9, 51.0]}, {"atom": "O76", "isotope": "O-17", "isotropic": -38.7, "principal_values": [-86.3, -80.2, 50.5]}, {"atom": "O229", "isotope": "O-17", "isotropic": -1.9, "principal_values": [-5.4, -0.2, -0.1]}, {"atom": "O213", "isotope": "O-17", "isotropic": -2.1, "principal_values": [-5.3, -0.6, -0.5]}], "localised_orbitals": [{"eV": 2.89, "spin": "down", "filling": 0.0, "share_on_the_near_atoms": 0.96, "largest_shares": {"O261": 0.45, "O76": 0.43}}, {"eV": 3.1, "spin": "down", "filling": 0.0, "share_on_the_near_atoms": 0.97, "largest_shares": {"O261": 0.47}}], "included_correction_for_periodic_images_eV": 0.22, "near_atoms_angstrom": {"O213": [1.02, -0.28, -0.32], "O261": [-1.5, 0.07, 0.45], "Hf161": [0.7, 0.88, 1.62], "O76": [-1.89, -1.04, 0.24], "Ga33": [1.46, 1.01, -1.54], "Ga21": [1.09, -2.12, -0.88], "O114": [1.56, 2.14, -0.02], "O229": [-0.49, -0.45, 2.8], "O251": [-0.52, -2.13, -1.94], "O104": [-2.1, 0.68, -2.01], "O85": [0.95, -2.7, 0.85], "O72": [2.2, 2.22], "O209": [2.14, -2.38], "Ga19": [-1.88, -1.04, -2.47], "O210": [-0.99, 1.94, 2.44], "O197": [2.05, -1.63, -2.48], "Zn41": [-0.69, -3.57, 0.91], "Zn59": [-1.44, 1.85, -3.37], "O63": [-3.94, 1.11, 0.39], "Ga29": [0.73, -1.58, -3.84], "O84": [-1.75, -3.06, 2.4], "O121": [-1.03, -0.82, -4.12], "Zn55": [-4.27, -0.5, 1.39], "O191": [-1.63, -4.37, -0.56], "O136": [-3.7, -0.19, 3.17], "O250": [-3.5, -1.74, -2.95], "In26": [-0.56, -4.3, -2.38], "O182": [-4.32, -2.32, 0.95], "O185": [1.49, -0.16, -4.81], "O109": [4.79, 2.41], "O211": [0.54, -3.35, -4.31], "O80": [-3.13, 2.97, -3.4], "O188": [-0.5, 2.39, -4.97]}}, "change of HSE06's formation energy in a cell of twice the area, eV": -0.04}, {"charge": "+1", "formation_energy_eV": {"HSE06": -0.49, "HISS": -1.06, "r²SCAN": 0.21}, "in_HSE06": {"atoms": [{"atom": "O261", "bonds_angstrom": {"O76": 1.311, "Zn55": 1.978}, "bond_angles_degrees": [91.8], "iao_charge": -0.36}, {"atom": "O76", "bonds_angstrom": {"O261": 1.311, "Ga19": 1.989}, "bond_angles_degrees": [105.4], "iao_charge": -0.23}, {"atom": "Zn41", "bonds_angstrom": {"O85": 1.861, "O84": 1.893, "O191": 1.935}, "bond_angles_degrees": [117.2, 118.2, 124.4], "iao_charge": 1.51, "iao_charge_in_the_clean_stack": 1.52}, {"atom": "Zn55", "bonds_angstrom": {"O136": 1.896, "O63": 1.932, "O261": 1.978, "O182": 1.987}, "bond_angles_degrees": [92.9, 97.4, 104.3, 107.2, 127.4, 130.5], "iao_charge": 1.53, "iao_charge_in_the_clean_stack": 1.51}, {"atom": "Zn59", "bonds_angstrom": {"O104": 1.908, "O188": 1.943, "O209": 1.995, "O80": 2.045}, "bond_angles_degrees": [86.3, 92.7, 93.8, 101.0, 127.4, 162.1], "iao_charge": 1.53, "iao_charge_in_the_clean_stack": 1.54}, {"atom": "O121", "bonds_angstrom": {"Ga17": 1.848, "Ga19": 1.917, "Ga29": 1.973}, "bond_angles_degrees": [99.9, 115.6, 134.8], "iao_charge": -0.82, "iao_charge_in_the_clean_stack": -0.87}], "new_bonds_angstrom": {"Ga19–O121": 1.92, "Zn55–O261": 1.98, "O76–O261": 1.31}, "broken_bonds_angstrom": {"Zn41–O76": 3.08, "Zn55–O76": 2.41, "Zn59–O121": 2.63}, "largest_move_of_a_host_atom_angstrom": {"within 5 Å": 0.88, "beyond": 0.23}, "hirshfeld_spins": {"O76": 0.46, "O261": 0.45}, "hyperfine_couplings_MHz": [{"atom": "O261", "isotope": "O-17", "isotropic": -43.5, "principal_values": [-216.5, 41.2, 44.8]}, {"atom": "O76", "isotope": "O-17", "isotropic": -44.1, "principal_values": [-215.3, 39.6, 43.5]}, {"atom": "Ga19", "isotope": "Ga-69", "isotropic": -27.8, "principal_values": [-31.3, -30.5, -21.6]}, {"atom": "O84", "isotope": "O-17", "isotropic": -4.8, "principal_values": [-13.1, -0.6, -0.5]}], "localised_orbitals": [{"eV": 2.88, "spin": "down", "filling": 0.0, "share_on_the_near_atoms": 0.97, "largest_shares": {"O76": 0.43, "O261": 0.43}}], "included_correction_for_periodic_images_eV": 0.07, "near_atoms_angstrom": {"O213": [0.89, -0.23, -0.34], "Hf161": [0.67, 0.86, 1.57], "Ga33": [1.49, 1.02, -1.53], "O261": [-2.03, -1.44, 0.21], "Ga21": [1.16, -2.09, -0.88], "O114": [1.63, 2.16, -0.03], "O229": [-0.63, -0.33, 2.75], "O104": [-2.02, 0.7, -1.92], "O85": [0.98, -2.66, 0.83], "O251": [-0.37, -2.09, -2.08], "O72": [2.2, -0.26, 2.18], "O210": [-0.99, 2.08, 2.2], "Ga19": [-1.89, -1.05, -2.41], "O209": [0.34, 2.17, -2.4], "O76": [-2.84, -1.69, -0.79], "Zn41": [-0.78, -3.27, 0.86], "Zn55": [-3.49, -0.66, 1.29], "O63": [-3.87, 1.03], "Zn59": [-1.38, 1.79, -3.35], "Ga29": [0.72, -1.57, -3.74], "O121": [-1.01, -0.7, -4.08], "O84": [-1.79, -3.03, 2.44], "O191": [-1.6, -4.27, -0.58], "O136": [-3.5, -0.34, 3.16], "O182": [-4.59, -2.3, 1.46], "O80": [-3.05, 2.97, -3.39], "O188": [-0.47, 2.38, -4.96], "Ga17": [-2.13, -0.55, -5.55]}}, "change of HSE06's formation energy in a cell of twice the area, eV": -0.05, "higher_forms_without_the_electronic_search": {"HSE06": [{"eV_higher": 0.04, "new_bonds_angstrom": {"Ga19–O121": 1.94, "Ga19–O261": 2.03, "Zn55–O261": 2.01, "O76–O261": 1.31}, "broken_bonds_angstrom": {"Ga19–O76": 2.71, "Zn41–O76": 3.16, "Zn55–O76": 2.75, "Zn59–O121": 2.58}}], "r²SCAN": [{"eV_higher": 0.08, "new_bonds_angstrom": {"Ga19–O121": 1.96, "Ga19–O261": 2.02, "O76–O261": 1.34}, "broken_bonds_angstrom": {"Ga19–O76": 2.72, "Zn41–O76": 3.15, "Zn55–O76": 2.76}}]}}, {"charge": "0", "formation_energy_eV": {"HSE06": 0.92, "HISS": 0.68, "r²SCAN": 0.84}, "in_HSE06": {"net_spin_moment_mu_B": 0, "atoms": [{"atom": "O261", "bonds_angstrom": {"O213": 1.43, "Hf161": 2.038}, "bond_angles_degrees": [109.6]}, {"atom": "O64", "bonds_angstrom": {"Hf146": 2.093, "Hf173": 2.142, "Hf159": 2.197}, "bond_angles_degrees": [98.4, 100.6, 149.7], "iao_charge": -0.81, "iao_charge_in_the_clean_stack": -0.82}, {"atom": "Hf180", "bonds_angstrom": {"O139": 2.062, "O199": 2.075, "O87": 2.079, "O239": 2.093, "O92": 2.175, "O246": 2.211}, "iao_charge": 1.6, "iao_charge_in_the_clean_stack": 1.6}, {"atom": "O89", "bonds_angstrom": {"Hf147": 2.072, "Hf172": 2.106, "Hf174": 2.385}, "bond_angles_degrees": [98.5, 128.7, 132.4], "iao_charge": -0.82, "iao_charge_in_the_clean_stack": -0.81}, {"atom": "Hf173", "bonds_angstrom": {"O139": 2.038, "O136": 2.047, "O229": 2.074, "O210": 2.111, "O64": 2.142}, "iao_charge": 1.54, "iao_charge_in_the_clean_stack": 1.55}, {"atom": "O109", "bonds_angstrom": {"Zn60": 1.948, "Hf171": 1.95, "Hf170": 2.094}, "bond_angles_degrees": [96.5, 121.3, 140.2], "iao_charge": -0.91, "iao_charge_in_the_clean_stack": -0.94}, {"atom": "Hf147", "bonds_angstrom": {"O91": 1.965, "O63": 1.972, "O242": 2.025, "O89": 2.072, "O259": 2.206, "O136": 2.75}, "iao_charge": 1.54, "iao_charge_in_the_clean_stack": 1.51}, {"atom": "Hf161", "bonds_angstrom": {"O72": 1.964, "O261": 2.038, "O210": 2.085, "O137": 2.125, "O229": 2.149, "O114": 2.376}, "iao_charge": 1.61, "iao_charge_in_the_clean_stack": 1.66}], "new_bonds_angstrom": {"O64–Hf173": 2.14, "O89–Hf174": 2.38, "O136–Hf147": 2.75, "Hf161–O261": 2.04, "O213–O261": 1.43}, "broken_bonds_angstrom": {"O64–Hf180": 2.92, "O89–Hf173": 2.93, "O109–Hf147": 3.17, "Hf161–O213": 2.86}, "largest_move_of_a_host_atom_angstrom": {"within 5 Å": 0.46}, "localised_orbitals": [{"eV": 0.32, "spin": "both", "share_on_the_near_atoms": 0.69, "largest_shares": {"O261": 0.23, "O213": 0.15, "O104": 0.13, "O76": 0.06}}], "included_correction_for_periodic_images_eV": 0.0, "near_atoms_angstrom": {"O261": [0.0, 0.0, 0.0], "O213": [1.18, -0.38, -0.71], "Hf161": [1.03, 1.68], "Ga33": [1.64, 1.14], "O114": [1.73, 2.1, -0.05], "Ga21": [1.25, -2.35], "O229": [-0.65, -0.4, 2.8], "O85": [0.85, -2.67, 0.73], "Ga19": [-1.92, -1.11, -1.88], "O104": [-2.07, 0.69, -1.93], "O72": [2.03, -0.14, 2.14], "O76": [-1.69, -0.22], "O251": [-0.35, -2.17, -2.09], "Zn41": [-1.07, -2.83, 0.6], "O209": [0.35, 2.15, -2.41], "O210": [-1.14, 1.99, 2.51], "Zn55": [-3.35, 1.01], "Zn60": [3.52, -0.47, 0.89], "O63": [-3.76, 1.18, 0.38], "O137": [1.78, 2.3, 2.83], "Hf173": [-2.11, 0.65, 3.82], "Hf146": [-0.61, -2.18, 3.85], "O259": [4.41, 1.33, 0.38], "O136": [-3.77, -0.05, 2.83], "Hf170": [3.17, 0.91, 3.55], "Hf174": [-1.48, 3.94, 2.72], "O109": [4.45, -0.45, 2.59], "O139": [-0.75, 1.24, 5.22], "O64": [-2.07, -1.16, 4.96], "O89": [-3.65, 3.0, 2.97], "Hf147": [-4.96, 2.12, 1.63], "O239": [0.54, -1.35, 5.51], "O242": [4.91, 1.96, 3.3], "O243": [-3.28, 1.85, 5.34], "Hf171": [-5.25, -1.49, 3.61], "O91": [5.44, 3.82, 0.86], "Hf180": [-0.22, 0.08, 6.84], "Hf159": [-3.14, -2.85, 5.87], "Hf172": [-4.92, 3.06, 4.65], "O92": [0.18, 2.16, 7.35], "O87": [1.69, -0.11, 7.64], "O246": [-2.12, 1.01, 7.49], "O199": [-0.56, -1.14, 8.49]}}, "higher_forms_without_the_electronic_search": {"r²SCAN": [{"eV_higher": 0.09, "net_spin_moment_mu_B": 0, "new_bonds_angstrom": {"In28–O261": 2.32, "Zn51–O261": 2.14, "O104–O261": 1.51, "Hf161–O261": 2.73}, "broken_bonds_angstrom": {"Zn51–O196": 2.97}}, {"eV_higher": 0.24, "net_spin_moment_mu_B": 0, "new_bonds_angstrom": {"Zn51–O113": 2.02, "Zn60–O213": 1.98, "O76–O261": 1.48, "O89–Hf174": 2.46, "O136–Hf147": 2.61, "Hf161–O261": 2.09}, "broken_bonds_angstrom": {"Ga2–O91": 2.71, "In23–O114": 2.67, "Zn51–O209": 3.45, "Zn59–O121": 2.82, "O64–Hf180": 2.83, "O109–Hf147": 2.97}}, {"eV_higher": 0.31, "net_spin_moment_mu_B": 0, "new_bonds_angstrom": {"Ga21–O261": 1.95, "Ga33–O261": 1.84, "Zn41–O213": 1.99, "Zn55–O213": 1.89, "O64–Hf173": 2.19, "O76–O213": 1.51, "O89–Hf174": 2.37, "Hf161–O261": 2.19}, "broken_bonds_angstrom": {"Ga21–O213": 3.35, "Ga33–O213": 4.67, "Zn41–O76": 2.94, "Zn55–O76": 2.39, "O64–Hf180": 2.83, "O89–Hf173": 2.91, "O109–Hf147": 3.16, "Hf161–O213": 3.85}}, {"eV_higher": 1.02, "new_bonds_angstrom": {"Ga14–O121": 2.17, "Ga33–O261": 2.09, "Zn60–O213": 1.97, "Hf161–O261": 2.07}, "broken_bonds_angstrom": {"Ga14–O115": 2.92, "O109–Hf147": 3.0, "Hf161–O213": 2.85}}]}}, {"charge": "−1", "formation_energy_eV": {"HSE06": 3.22, "HISS": 3.53, "r²SCAN": 2.02}, "in_HSE06": {"atoms": [{"atom": "O261", "bonds_angstrom": {"Hf161": 2.085, "In28": 2.246}, "bond_angles_degrees": [166.8], "iao_charge": -0.48}, {"atom": "Ga14", "bonds_angstrom": {"O188": 1.836, "O185": 1.863, "O236": 1.949, "O121": 2.077, "O124": 2.106}, "iao_charge": 1.08, "iao_charge_in_the_clean_stack": 1.1}, {"atom": "O115", "bonds_angstrom": {"Ga4": 1.832, "Ga30": 1.872, "In34": 2.125}, "bond_angles_degrees": [113.0, 119.1, 125.1], "iao_charge": -0.81, "iao_charge_in_the_clean_stack": -0.78}, {"atom": "Zn49", "bonds_angstrom": {"O228": 1.955, "O96": 1.982, "O110": 2.022, "O215": 2.213}, "bond_angles_degrees": [84.7, 90.1, 116.6, 117.3, 117.8, 120.4], "iao_charge": 1.49, "iao_charge_in_the_clean_stack": 1.47}, {"atom": "O98", "bonds_angstrom": {"Hf169": 2.076, "In38": 2.164, "Hf148": 2.235}, "bond_angles_degrees": [89.9, 103.3, 145.9], "iao_charge": -0.89, "iao_charge_in_the_clean_stack": -0.99}, {"atom": "Zn51", "bonds_angstrom": {"O257": 1.842, "O114": 1.989, "O113": 2.002, "O196": 2.088}, "bond_angles_degrees": [89.8, 91.4, 97.0, 98.8, 116.6, 144.9], "iao_charge": 1.54, "iao_charge_in_the_clean_stack": 1.54}, {"atom": "O209", "bonds_angstrom": {"Ga33": 1.772, "Zn59": 1.936, "In34": 2.089}, "bond_angles_degrees": [96.2, 123.3, 139.2], "iao_charge": -0.97, "iao_charge_in_the_clean_stack": -1.03}, {"atom": "Zn60", "bonds_angstrom": {"O72": 1.971, "O259": 1.973, "O213": 2.035, "O82": 2.051}, "bond_angles_degrees": [85.4, 88.1, 105.5, 105.5, 113.2, 157.9], "iao_charge": 1.52, "iao_charge_in_the_clean_stack": 1.51}], "new_bonds_angstrom": {"Ga14–O121": 2.08, "In28–O261": 2.25, "Zn49–O215": 2.21, "Zn60–O213": 2.03, "O64–Hf173": 2.25, "O137–Hf174": 2.21, "Hf161–O261": 2.09, "Hf178–O242": 2.12}, "broken_bonds_angstrom": {"Ga14–O115": 2.96, "Zn49–O98": 2.98, "Zn51–O209": 3.54, "Zn60–O109": 2.89, "O89–Hf173": 3.07, "O137–Hf170": 2.99, "Hf172–O242": 3.48}, "largest_move_of_a_host_atom_angstrom": {"within 5 Å": 1.11, "beyond": 1.26}, "hirshfeld_spins": {"O261": 0.8}, "hyperfine_couplings_MHz": [{"atom": "O261", "isotope": "O-17", "isotropic": -51.0, "principal_values": [-311.4, 78.4, 80.0]}, {"atom": "O210", "isotope": "O-17", "isotropic": -46.6, "principal_values": [-79.1, -30.7, -30.1]}, {"atom": "O104", "isotope": "O-17", "isotropic": -17.5, "principal_values": [-42.1, -5.3, -5.0]}, {"atom": "Hf161", "isotope": "Hf-177", "isotropic": -19.2, "principal_values": [-20.3, -19.3, -18.1]}], "localised_orbitals": [{"eV": 3.5, "spin": "down", "filling": 0.0, "share_on_the_near_atoms": 0.93, "largest_shares": {"O261": 0.71}}], "included_correction_for_periodic_images_eV": 0.03, "near_atoms_angstrom": {"O213": [1.13, -0.32, -0.47], "Hf161": [0.19, 1.16, 1.45], "O261": [-1.47, 1.3, 0.19], "Ga33": [1.48, 1.09, -1.6], "O114": [1.43, 2.19, -0.09], "Ga21": [1.16, -2.19, -0.99], "O72": [1.84, 0.08, 2.11], "O229": [-0.71, -0.33, 2.76], "O76": [-2.38, -1.62, -0.16], "O85": [0.77, -2.69, 0.73], "Ga19": [-1.95, -1.16, -1.85], "Zn60": [2.91, -0.33], "O104": [-2.06, 0.6, -2.13], "O251": [-0.38, -2.11, -2.19], "Zn41": [-1.13, -2.92, 0.62], "O209": [0.45, 1.84, -2.84], "O210": [-1.6, 2.05, 2.42], "Zn55": [-3.42, -0.63, 1.05], "In28": [-3.21, 1.94, -1.08], "Zn59": [-1.37, 1.77, -3.47], "O259": [3.99, 1.28, 0.16], "O257": [4.12, 0.57], "Zn51": [1.04, 4.13, -0.2], "O82": [4.2, -1.37, -0.7], "O121": [-0.71, -0.5, -4.4], "O196": [2.08, 4.24], "O185": [1.72, -0.24, -4.87], "O113": [2.58, 4.56], "In34": [0.96, 3.61, -3.83], "Ga30": [3.14, 0.85, -4.34], "Ga14": [0.36, 0.77, -5.64], "O188": [-0.4, 2.38, -5.18], "O115": [2.56, 2.57, -4.79], "O236": [-1.11, -6.81], "O124": [1.22, 0.96, -7.55], "Ga4": [3.8, 3.53, -5.73], "O215": [-0.2, 3.81, -7.79], "O96": [-0.43, 2.56, -10.32], "O228": [-2.56, 4.91, -9.19], "Zn49": [-0.77, 4.45, -9.83], "In38": [-3.25, -4.23, -10.14], "O110": [0.39, -5.16, -10.73], "O98": [-2.33, -5.09, -11.9], "Hf148": [-2.61, 4.59, 12.29], "Hf169": [-2.1, -3.45, 12.8]}}, "higher_forms_without_the_electronic_search": {"HSE06": [{"eV_higher": 0.09, "new_bonds_angstrom": {"Ga14–O121": 2.03, "In28–O261": 2.28, "Hf161–O261": 2.18}, "broken_bonds_angstrom": {"Ga14–O115": 3.0, "Zn59–O121": 2.58}}], "r²SCAN": [{"eV_higher": 0.04, "new_bonds_angstrom": {"Ga14–O121": 2.03, "Hf161–O261": 2.16}, "broken_bonds_angstrom": {"Ga14–O115": 2.98, "In28–O90": 3.23, "Zn59–O121": 2.54}}, {"new_bonds_angstrom": {"Ga33–O261": 2.08, "Zn60–O213": 1.96, "Hf161–O261": 2.05}, "broken_bonds_angstrom": {"O109–Hf147": 3.0, "Hf161–O213": 2.86}}]}}, {"charge": "−2", "formation_energy_eV": {"HSE06": 4.37, "HISS": 5.18}, "in_HSE06": {"net_spin_moment_mu_B": 0, "atoms": [{"atom": "O261", "bonds_angstrom": {"Ga33": 1.889, "Hf161": 1.981, "In28": 2.214}, "bond_angles_degrees": [103.8, 104.1, 151.6], "iao_charge": -0.78}, {"atom": "Ga14", "bonds_angstrom": {"O188": 1.839, "O185": 1.858, "O236": 1.963, "O121": 2.051, "O124": 2.093}, "iao_charge": 1.08, "iao_charge_in_the_clean_stack": 1.1}, {"atom": "O115", "bonds_angstrom": {"Ga4": 1.834, "Ga30": 1.879, "In34": 2.15}, "bond_angles_degrees": [109.2, 118.2, 129.4], "iao_charge": -0.81, "iao_charge_in_the_clean_stack": -0.78}, {"atom": "In23", "bonds_angstrom": {"O79": 2.062, "O90": 2.076, "O196": 2.11, "O259": 2.188, "O114": 2.195}, "iao_charge": 1.16, "iao_charge_in_the_clean_stack": 1.18}, {"atom": "O91", "bonds_angstrom": {"Hf147": 1.972, "Hf144": 2.09, "Ga2": 2.092}, "bond_angles_degrees": [92.4, 129.5, 137.7]}, {"atom": "O113", "bonds_angstrom": {"Zn51": 1.89, "Hf144": 2.056, "Hf178": 2.135}, "bond_angles_degrees": [99.5, 113.2, 144.7], "iao_charge": -0.97, "iao_charge_in_the_clean_stack": -0.79}, {"atom": "O212", "bonds_angstrom": {"Ga12": 1.799, "Ga2": 1.926, "Hf144": 2.15}, "bond_angles_degrees": [95.4, 127.3, 132.8], "iao_charge": -0.77, "iao_charge_in_the_clean_stack": -0.77}, {"atom": "Ga33", "bonds_angstrom": {"O209": 1.791, "O213": 1.847, "O261": 1.889, "O114": 1.951, "O104": 2.164}, "iao_charge_in_the_clean_stack": 1.03}], "new_bonds_angstrom": {"Ga14–O121": 2.05, "In23–O79": 2.06, "In28–O261": 2.21, "Ga33–O104": 2.16, "Ga33–O261": 1.89, "Zn49–O215": 2.18, "Zn51–O113": 1.89, "Zn60–O114": 2.18, "Zn60–O213": 1.91, "O64–Hf173": 2.25, "O137–Hf174": 2.16, "Hf161–O261": 1.98, "Hf178–O242": 2.15}, "broken_bonds_angstrom": {"Ga14–O115": 2.91, "In23–O91": 3.25, "In23–O113": 3.59, "In23–O212": 3.29, "Ga33–O79": 3.77, "Zn49–O98": 3.01, "Zn51–O196": 2.48, "Zn51–O209": 3.72, "Zn60–O82": 2.83, "Zn60–O109": 3.21, "O89–Hf173": 2.93, "O137–Hf170": 3.08, "Hf161–O213": 3.09, "Hf172–O242": 3.47}, "largest_move_of_a_host_atom_angstrom": {"within 5 Å": 1.52, "beyond": 1.33}, "included_correction_for_periodic_images_eV": 0.15, "near_atoms_angstrom": {"O213": [0.99, -0.38, -0.6], "Ga33": [0.19, -1.24], "O261": [-1.08, 1.53, 0.1], "Hf161": [-0.1, 1.24, 1.8], "O114": [1.55, 2.17], "Ga21": [1.25, -2.22, -1.04], "O104": [-1.69, 0.54, -2.11], "O72": [1.71, 0.28, 2.16], "O76": [-2.31, -1.57, -0.18], "O85": [0.81, -2.73, 0.67], "Ga19": [-1.87, -1.27, -1.9], "O229": [-0.87, -0.29, 2.88], "Zn41": [-1.09, -2.91, 0.63], "O251": [-0.32, -2.22], "O209": [0.48, 1.85, -2.86], "In28": [-2.96, 1.86, -1.03], "Zn55": [-3.47, -0.69, 1.03], "O210": [-1.72, 2.16, 2.7], "Zn51": [1.18, 4.03, 0.08], "O259": [4.09, 1.29, 0.02], "In23": [3.29, 2.6, -1.54], "O121": [-0.62, -0.52, -4.44], "O79": [3.66, 0.95, -2.71], "O196": [2.14, 4.24, -2.2], "O185": [1.8, -0.29, -4.95], "In34": [0.95, 3.6, -3.9], "O113": [2.5, 4.78], "Ga30": [3.23, 0.8, -4.44], "Ga14": [0.43, 0.72, -5.68], "O188": [-0.34, 2.34, -5.26], "Hf178": [2.28, 4.22, 3.25], "Hf147": [5.36, 2.04, 1.52], "O115": [2.56, 2.52, -4.83], "Ga12": [2.9, -5.11, -1.93], "O90": [5.13, 3.36, -2.12], "O91": [5.35, 3.82, 0.67], "O236": [-1.07, 0.23, -6.84], "Ga2": [-5.02, 4.67, -1.13], "O212": [4.34, -5.36, -0.88], "Hf144": [4.39, -5.42, 1.27], "Ga4": [3.85, 3.48, -5.72], "O124": [1.25, 0.93, -7.6]}}, "higher_forms_without_the_electronic_search": {"r²SCAN": [{"eV_higher": 0.3, "net_spin_moment_mu_B": 0, "new_bonds_angstrom": {"Ga14–O121": 1.96, "Ga15–O76": 1.95, "Ga17–O250": 2.04, "Ga19–O261": 1.85, "Zn55–O261": 2.09, "Zn60–O213": 2.13, "O73–Hf164": 2.67, "O89–Hf174": 2.74, "Hf161–O261": 2.06}, "broken_bonds_angstrom": {"Ga14–O115": 3.09, "Ga15–O237": 3.31, "Ga19–O250": 3.12, "In23–O212": 2.64, "Zn55–O182": 2.84, "Zn59–O121": 2.55, "Zn60–O72": 2.64, "Zn60–O259": 2.97, "O109–Hf147": 3.33}}, {"eV_higher": 0.46, "net_spin_moment_mu_B": 0, "new_bonds_angstrom": {"Ga14–O121": 1.97, "Ga15–O76": 2.04, "Ga17–O250": 2.02, "Ga19–O261": 1.85, "Zn51–O261": 2.19, "Zn60–O213": 2.05, "Zn60–O237": 1.99, "O73–Hf164": 2.68, "O89–Hf174": 2.4, "Hf161–O261": 2.07}, "broken_bonds_angstrom": {"Ga14–O115": 2.99, "Ga15–O237": 3.32, "Ga19–O250": 3.39, "In23–O212": 2.79, "In26–O251": 2.73, "Zn51–O196": 3.39, "Zn60–O72": 2.75, "Zn60–O259": 3.04, "O109–Hf147": 3.36}}, {"eV_higher": 0.53, "net_spin_moment_mu_B": 0, "new_bonds_angstrom": {"In28–O261": 2.13, "Zn47–O121": 1.98, "Zn51–O261": 2.04, "Zn60–O213": 2.09, "Hf161–O261": 2.05, "Hf178–O242": 2.45}, "broken_bonds_angstrom": {"Ga2–O195": 2.55, "In28–O80": 2.63, "In28–O90": 3.46, "Zn47–O122": 2.58, "Zn51–O196": 2.98, "Zn59–O121": 3.58, "Zn60–O109": 2.59}}, {"eV_higher": 0.56, "net_spin_moment_mu_B": 0, "new_bonds_angstrom": {"Ga17–O250": 2.1, "Ga19–O261": 1.86, "Zn51–O261": 2.08, "Zn60–O213": 1.97, "O64–Hf173": 2.19, "O89–Hf174": 2.25, "Hf161–O261": 2.02}, "broken_bonds_angstrom": {"Ga14–O115": 2.94, "Ga19–O250": 3.46, "In26–O251": 2.71, "Zn51–O196": 3.31, "O89–Hf173": 2.9, "O109–Hf147": 3.15}}, {"eV_higher": 0.61, "net_spin_moment_mu_B": 0, "new_bonds_angstrom": {"Ga14–O121": 1.97, "Ga17–O250": 2.1, "Ga19–O261": 1.84, "Ga33–O261": 2.16, "Zn60–O213": 1.89, "O64–Hf173": 2.63, "O89–Hf174": 2.69, "O136–Hf147": 2.81, "Hf161–O261": 2.01}, "broken_bonds_angstrom": {"Ga14–O115": 3.08, "Ga19–O250": 3.36, "In26–O251": 2.52, "Zn59–O121": 2.53, "Zn60–O72": 2.49, "O109–Hf147": 3.15, "Hf161–O213": 2.85}}, {"eV_higher": 0.73, "net_spin_moment_mu_B": 0, "new_bonds_angstrom": {"Ga14–O121": 2.01, "Ga15–O76": 1.99, "In28–O257": 2.24, "In28–O261": 2.15, "Zn55–O261": 2.04, "Zn60–O237": 1.98, "O89–Hf174": 2.45, "Hf161–O261": 2.07}, "broken_bonds_angstrom": {"Ga14–O115": 2.99, "Ga15–O237": 3.22, "In23–O212": 2.8, "In28–O80": 3.2, "In28–O90": 4.39, "In28–O132": 3.6, "Zn55–O182": 2.79, "Zn59–O121": 2.65, "Zn60–O259": 3.05, "O109–Hf147": 3.26}}, {"eV_higher": 0.81, "net_spin_moment_mu_B": 0, "new_bonds_angstrom": {"Ga14–O121": 2.03, "In28–O261": 2.13, "Zn51–O261": 2.07, "Zn60–O213": 2.09, "Hf161–O261": 2.03, "Hf178–O242": 2.41}, "broken_bonds_angstrom": {"Ga2–O195": 2.5, "Ga14–O115": 2.9, "In28–O80": 2.58, "In28–O90": 3.46, "In28–O132": 2.54, "Zn51–O196": 2.82, "Zn59–O121": 2.59, "Zn60–O109": 2.65}}, {"eV_higher": 1.39, "net_spin_moment_mu_B": 0, "new_bonds_angstrom": {"Ga33–O261": 1.97, "Zn60–O213": 1.89, "Hf161–O261": 1.94}, "broken_bonds_angstrom": {"O109–Hf147": 3.02, "Hf161–O213": 3.12}}]}}], "charges_tried_and_not_held": {"r²SCAN": {"+2": "a hole lay in the stack's own filled states, wholly or in part"}}, "agreement_of_the_functionals": {"formation_energies_of_one_sign": "4 of 5"}, "run_times": ["r²SCAN relaxation in our DFT code, 17 runs (260 to 261 atoms): 171 to 1,986 s each on 16 vCPUs (AMD EPYC, AMD EPYC 9755, Intel Xeon).", "search of the defect's forms with the learned potential PET-MAD, 2 runs (261 atoms): 421 to 974 s each on 16 vCPUs (AMD EPYC, Intel Xeon).", "r²SCAN single point with a search for lower states in our DFT code (260 atoms): 201 s on 32 vCPUs (AMD EPYC).", "r²SCAN rough single points on the proposed forms in our DFT code, 8 runs (261 atoms): 184 to 790 s each on 16 vCPUs (AMD EPYC 9755, Intel Xeon, Intel Xeon 6975P-C, Intel Xeon Platinum 8488C).", "relaxations with a learned potential, and not DFT, 7 runs (261 atoms): 8 to 16 s each on one shared H100.", "r²SCAN single point with a search for lower states in our DFT code, 6 runs (261 atoms): 18 to 21 s each on one H100.", "r²SCAN relaxation in our DFT code, 18 runs (260 to 261 atoms): 16 to 41 s each on one H100.", "HSE06 relaxation in our DFT code (260 atoms): 405 s on 32 vCPUs (AMD EPYC).", "HSE06 single point with a search for lower states in our DFT code (260 atoms): 1,134 s on 32 vCPUs (AMD EPYC).", "HSE06 relaxation in our DFT code, 13 runs (261 to 521 atoms): 27 to 231 s each on one H100.", "HSE06 single point with a search for lower states in our DFT code, 10 runs (261 atoms): 62 to 242 s each on one H100.", "HISS single point with a search for lower states in our DFT code, 5 runs (261 atoms): 79 to 347 s each on one H100.", "HISS single point with a search for lower states in our DFT code (260 atoms): 1,857 s on 32 vCPUs (Intel Xeon).", "TASK single point with a search for lower states in our DFT code, 5 runs (261 atoms): 19 to 62 s each on one H100.", "TASK single point with a search for lower states in our DFT code (260 atoms): 219 s on 32 vCPUs (AMD EPYC).", "HSE06 relaxation in our DFT code (520 atoms): 54 s on one H200."]}